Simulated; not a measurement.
{"formula": "CsOsHBr6", "space_group": "P-1", "property": "magnetic ground state among collinear orders", "method": {"name": "r²SCAN+rVV10", "program": "dft", "known_error": "On insulators without a U in our tests, it told rightly whether a magnet has a net moment or is an antiferromagnet in 124 of 135, missed measured ordered moments by 0.4 μB on average, and gave an order to 9 of 22 that really have none. Its competing phases and elements may have used any of our builds. Put on one zero, their energies agreed within 0.13 meV per atom in nine of ten, but about one magnetic run in fifty ended in another state."}, "notes": ["The moments are spins alone, and a site's is that within a sphere whose radius is about 0.4 of its atom's shortest bond. That holds only a third to three quarters of a 4d or 5d ion's spin.", "A label such as Br2 counts that element's sites, in the structure's order.", "The values with spin–orbit coupling rest on a further run, with no atom moved and the spins started along c. All the others leave it out.", "Without a U, the gap in r²SCAN+rVV10 of a compound with moments on an open d shell can be several times too narrow.", "The magnetic orders were compared without spin–orbit coupling, which is strong on Os, and can change which is lowest."], "caution": "Some of these results are doubtful; see the notes after them.", "values": {"magnetic_order": "antiferromagnetic", "kind_of_order_is_decided_in_this_method": true, "net_moment_μB_per_formula_unit": 0.0, "site_moments_μB": {"Os": [1.2, -1.2], "Br2": [0.07, -0.07], "Br3": [0.06, -0.06]}, "with_spin_orbit": {"sizes_of_spin_moments_μB": {"Os": 1.09}}, "without_it_on_the_same_k_points": {"sizes_of_spin_moments_μB": {"Os": 1.2}}, "list_of_orders": [{"order": "the ground state's order (spins opposed in all of the Os–Os pairs at 6.38 Å, none at 6.42 Å and all at 6.61 Å)", "energy_meV_per_magnetic_atom": -12.5}, {"order": "spins opposed in all of the Os–Os pairs at 6.38 Å, all at 6.42 Å and all at 6.61 Å", "energy_meV_per_magnetic_atom": -11.4}, {"order": "spins opposed in none of the Os–Os pairs at 6.38 Å, none at 6.42 Å and all at 6.61 Å", "energy_meV_per_magnetic_atom": -8.8}, {"order": "spins opposed in none of the Os–Os pairs at 6.38 Å, all at 6.42 Å and all at 6.61 Å", "energy_meV_per_magnetic_atom": -6.2}, {"order": "parallel spins", "energy_meV_per_magnetic_atom": 0}]}, "structure": {"cell": {"a": 6.383, "b": 6.42, "c": 6.615, "alpha": 78.48, "beta": 78.21, "gamma": 95.34}, "sites": [["Cs", "1a", 0, 0, 0], ["Os", "1h", 0.5, 0.5, 0.5], ["H", "1g", 0, 0.5, 0.5], ["Br", "2i", 0.1622, 0.3141, 0.4386], ["Br", "2i", 0.2903, 0.5648, 0.8334], ["Br", "2i", 0.4306, 0.8464, 0.2966]], "relaxed_in": "r²SCAN+rVV10", "starting_structure": "a calculated one from the Alexandria database"}, "ground_state": {"method": "r²SCAN+rVV10", "program": "dft", "energy_above_hull_meV_per_atom": 36}, "notes_on_the_results": {"notes": ["By their coarse meshes of k-points, the list's energies can be several meV off.", "Spins are opposed in all of the Os–Os pairs at 6.38 Å and in none at 6.42 Å. The spins form alternating (101) layers, 5.0 Å apart. With its spins parallel, the net moment is 2.00 μB per formula unit, which counts the spin outside the spheres too.", "This is the lowest state found from 13 collinear starts. The list's distances and energies, per Os, are from rougher runs with fewer k-points, on the structure relaxed from parallel spins. With the full k-points, and relaxed only where that promised a gain, this state lies 12.4 meV per Os below parallel spins. Relaxing this order promised next to no gain, so its structure is the one to which the parallel start relaxed. The list leaves out further states, from −5.5 up.", "By the formula's charges, its Os has four 5d electrons, and in an octahedron spin–orbit coupling usually leaves such an ion with no moment (J = 0). So the real crystal may well have no moments on Os, and no order of them. In our tests K₂OsBr₆ and Ba₂YIrO₆ kept their moments even with the coupling, though both are really non-magnetic (Warzanowski et al., doi:10.1103/PhysRevB.108.125120, 2023; and Hammerath et al., arXiv:1707.06027, 2017)."]}}